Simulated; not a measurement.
{"formula": "Ce2Ti2O5Se2", "space_group": "I4/mmm", "property": "magnetic ground state among collinear orders", "method": {"name": "r²SCAN", "program": "dft", "known_error": "On compounds of Ce, Yb and the actinides in our tests, it told rightly whether a magnet has a net moment or is an antiferromagnet in 29 of 41, and gave moments to 30 of 43 that have no magnetic order. Its competing phases and elements may have used any of our builds. Put on one zero, their energies agreed within 0.13 meV per atom in nine of ten, but about one magnetic run in fifty ended in another state."}, "notes": ["The moments are spins alone, and a site's is that within a sphere whose radius is about 0.4 of its atom's shortest bond.", "The polarisation is averaged over about 0.1 eV.", "r²SCAN leaves the 4f electron of trivalent Ce at the Fermi level, which can make an insulator a metal. A partly filled 4f shell has several states in r²SCAN, and a calculation can end in one that is up to 0.1 eV per atom above the lowest.", "Without a U, r²SCAN can turn an insulating oxide or halide with moments into a metal.", "r²SCAN can give a metal moments that are too large, or that the real one lacks, and can choose the wrong order.", "The moment on Ce is the spin alone, without the orbital moment, which opposes the spin and is usually larger."], "caution": "Some of these results are doubtful; see the notes after them.", "structure": {"cell": {"a": 3.889, "c": 24.302}, "sites": [["Ce", "4e", 0, 0, 0.3438], ["Ti", "4e", 0, 0, 0.0738], ["O", "2a", 0, 0, 0], ["O", "8g", 0, 0.5, 0.0924], ["Se", "4e", 0, 0, 0.2019]], "relaxed_in": "r²SCAN", "starting_structure": "a calculated one, made by putting other elements into a structure from the Materials Project or the Crystallography Open Database and relaxing it with the learned potential PET-OMat"}, "values": {"magnetic_order": "ferromagnetic", "kind_of_order_is_decided_in_this_method": false, "net_moment_μB_per_formula_unit": 1.8, "magnetisation_T": 0.11, "site_moments_μB": {"Ce": 0.81, "Ti": 0.04}, "spin_polarisation_at_fermi_level_percent": 78, "list_of_orders_from_another_structure_or_filling": [{"order": "parallel spins", "energy_meV_per_magnetic_atom": 0}, {"order": "spins opposed in none of the Ce–Ce pairs at 3.89 Å, all at 5.32 Å, none at 5.50 Å and all at 7.59 Å", "energy_meV_per_magnetic_atom": 3.2}, {"order": "spins opposed in none of the Ce–Ce pairs at 3.89 Å, none at 5.32 Å, none at 5.50 Å and all at 7.59 Å", "energy_meV_per_magnetic_atom": 3.2}, {"order": "spins opposed in half of the Ce–Ce pairs at 3.89 Å, half at 5.32 Å, all at 5.50 Å and none at 7.59 Å", "energy_meV_per_magnetic_atom": 11.7}, {"order": "spins opposed in all of the Ce–Ce pairs at 3.89 Å, half at 5.32 Å, none at 5.50 Å and all at 7.59 Å", "energy_meV_per_magnetic_atom": 103}]}, "ground_state": {"method": "r²SCAN", "program": "dft", "energy_above_hull_meV_per_atom": 12}, "notes_on_the_results": {"notes": ["By their coarse meshes of k-points, the list's energies can be several meV off.", "The runs in the list of orders had another structure, spin state or filling of the orbitals than the ground state, so their energies don't measure the coupling of its spins.", "The magnetic order is undecided, since the lowest states are too close to rank with confidence. One of them has opposed spins and no net moment, and the values are for another.", "This is the lowest state found from 23 collinear starts. The list's distances and energies, per Ce, are from rougher runs with fewer k-points, on one structure close to the final one. With the two compared states relaxed and with the full k-points, the best other state lies 0.3 meV per Ce higher. The list leaves out further states, from +16.4 up.", "Parallel spins gain 138 meV per Ce on leaving the crystal's symmetry, under which the electrons share a degenerate level's orbitals equally. That comes from filling some of those orbitals rather than others, together with the distortion, and mostly from the filling if the atoms hardly move.", "Spin–orbit coupling, which the search of orders leaves out, splits an f shell's levels by itself, so the real crystal may gain nothing by distorting.", "It isn't a half-metal: the minority spin has a gap of 0.94 eV, but the Fermi level lies 0.25 eV above it."]}}